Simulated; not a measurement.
{"formula": "KMnTiS3", "space_group": "P-1", "property": "magnetic ground state among collinear orders", "method": {"name": "r²SCAN", "program": "dft", "known_error": "On insulators without a U in our tests, it told rightly whether a magnet has a net moment or is an antiferromagnet in 124 of 135, missed measured ordered moments by 0.4 μB on average, and gave an order to 9 of 22 that really have none. Its competing phases and elements may have used any of our builds. Put on one zero, their energies agreed within 0.13 meV per atom in nine of ten, but about one magnetic run in fifty ended in another state."}, "notes": ["The moments are spins alone, and a site's is that within a sphere whose radius is about 0.4 of its atom's shortest bond.", "A label such as Mn1 counts that element's sites, in the structure's order."], "caution": "Some of these results are doubtful; see the notes after them.", "values": {"magnetic_order": "ferrimagnetic", "kind_of_order_is_decided_in_this_method": false, "net_moment_μB_per_formula_unit": 0.0, "site_moments_μB": {"Mn1": 3.71, "Mn2": -3.7, "Ti2": 0.7, "Ti1": 0.65, "Ti3": -0.68, "S5": 0.04, "S6": -0.03}, "list_of_orders": [{"order": "spins opposed in all of the Mn–Mn pairs at 3.71 Å, all at 4.98 Å, half at 7.37 Å and none at 7.42 Å", "energy_meV_per_magnetic_atom": -6.4}, {"order": "spins opposed in none of the Mn–Mn pairs at 3.71 Å, none at 4.98 Å, all at 7.37 Å and none at 7.42 Å (0.5 μB on Ti)", "energy_meV_per_magnetic_atom": -0.3}, {"order": "parallel spins on Mn with Ti opposed (0.5 μB on Ti)", "energy_meV_per_magnetic_atom": 0}, {"order": "the ground state's order (spins opposed in all of the Mn–Mn pairs at 3.71 Å, half at 4.98 Å, half at 7.37 Å and none at 7.42 Å)", "energy_meV_per_magnetic_atom": 4.4}]}, "structure": {"cell": {"a": 7.377, "b": 7.398, "c": 10.469, "alpha": 69.49, "beta": 84.59, "gamma": 75.19}, "sites": [["K", "2i", 0.4856, 0.0057, 0.2522], ["K", "2i", 0.4872, 0.5027, 0.2478], ["Mn", "2i", 0.0677, 0.3538, 0.7446], ["Mn", "2i", 0.0723, 0.8529, 0.761], ["Ti", "1a", 0, 0, 0], ["Ti", "1c", 0, 0.5, 0], ["Ti", "2i", 0.002, 0.2456, 0.5107], ["S", "2i", 0.122, 0.3452, 0.2502], ["S", "2i", 0.1306, 0.8459, 0.2489], ["S", "2i", 0.2293, 0.9219, 0.5522], ["S", "2i", 0.2299, 0.2163, 0.9493], ["S", "2i", 0.2342, 0.4241, 0.5435], ["S", "2i", 0.2398, 0.7105, 0.9584]], "relaxed_in": "r²SCAN", "starting_structure": "a calculated one from the Alexandria database"}, "ground_state": {"method": "r²SCAN", "program": "dft", "energy_above_hull_meV_per_atom": 56}, "notes_on_the_results": {"notes": ["By their coarse meshes of k-points, the list's energies can be several meV off.", "The crystal's relaxation began in space group Cmcm with 12 atoms in the primitive cell, and didn't keep that symmetry.", "The magnetic order is undecided, since the runs disagree on how the lowest states rank. One of them has a net moment of 0.9 μB per formula unit, and the values are for another. Spins are opposed in all of the Mn1–Ti3 pairs at 2.94 Å and in all of the Mn2–Ti1 pairs at 3.01 Å. The pairs that S bridges at over 140° are Ti–S–Ti at 5.01 Å (142°), all opposed.", "This is the lowest state found from 11 collinear starts. The list's distances and energies, per Mn or Ti atom, are from rougher runs with fewer k-points, on the structure relaxed from parallel spins. With the two compared states relaxed and with the full k-points, this state lies 24 meV per Mn or Ti atom below the state whose large Mn spins are parallel. The order that is lowest in the list was relaxed too, and ended clearly higher. The list leaves out further states, from +11.0 up.", "This order ends lower than in the list, after a relaxation that shifts atoms by up to 0.11 Å.", "Calculated moments can open a gap as narrow as this crystal's in one that is really a metal, as r²SCAN's do in TaSe₂, though a real gap may also be wider."]}}